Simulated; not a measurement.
{"formula": "GeSi3", "space_group": "P-4m2", "property": "a dopant's or impurity's charge states, levels and formation energy", "of": {"defect": "Rh on Si's site", "site": ["Si", "1c", 0.5, 0.5, 0.5]}, "series": ["Guests on Si's site in GeSi3 (P-4m2)", "Rh on Si's site in different crystals"], "results": {"r²SCAN": {"method": {"name": "r²SCAN supercell at one k-point, searched from several starting structures in PBEsol, corrected for its size, and set against HSE06's band edges, with the energies of the states that are stable or nearly so from a larger supercell of 96 atoms at four k-points", "program": "VASP 6.6.1 for the supercells and the alignment of the band edges, and our DFT code for the host's permittivities, gap in HSE06 and competing phases, with our own scripts for the search, the relaxations and the size correction", "known_error": "As it's run here, against 33 measured levels of 4d and 5d metals on a site (21 in Si or Ge), this method was 0.18 eV off on average, or 14% of the gap (35% at worst), and mostly too high, where guessing mid-gap is 26% off. Any that it didn't find in the gap (5) count as at its edge. That passed our mark. For impurities of all sorts it missed our pass mark in Ge, since it lacked over a fifth of the levels and it often mistook the change from one guest to another: 29 levels were 24% of the gap off on average, and mostly too high. The tests of the method as it's run here weren't blind: the calculation, and our rules for which values count, were refined after results on those cases had been seen, though nothing was fitted to them. Formation energies were checked only for 8 interstitial 3d metals in Si, and were 0.43 eV (16%) from measured ones on average, and mostly too low.", "formation_energies": "They are VASP's, all lowered by 0.03 eV, which is our DFT code's difference from it on single points at a charge of +1, each with its own elements. That is because VASP's PAW files here are lighter."}, "values": {"host_band_gap_in_HSE06_eV": 0.92, "stable_charges": [1, 0, -1], "transition_levels": [{"charges": "+1/0", "above_valence_band_eV": 0.51, "below_conduction_band_eV": 0.42}, {"charges": "0/-1", "above_valence_band_eV": 0.78, "below_conduction_band_eV": 0.15}], "formation_energy_with_fermi_level_at_valence_band_top_eV": {"+1": 1.68, "0": 2.18, "-1": 2.96, "-2": 4.52}, "formation_energy_with_fermi_level_in_mid_gap_eV": 2.14, "growth_for_these_energies": {"favours_the_defect": "most", "chemical_potentials_from_elements_at_0_K_eV": {"Rh": -1.72, "Si": 0.0}, "in_equilibrium_with": ["the phases into which the crystal would decompose, in its place", "elemental Si", "solid Rh₃Si₄ from the Materials Project"]}, "unpaired_electrons": {"+1": 0, "0": 1, "-1": 0}, "capture_of_a_carrier": {"check_of_the_relaxation_energy": {"method": "r²SCAN in VASP, on its own structures, corrected for each cell's size", "in_the_first_supercell_at_one_k_point_eV": 0.2, "in_96_atoms_with_four_k_points_eV": 0.14, "note": "If the defect's level is nearly degenerate, those four can hide a real Jahn–Teller distortion, and that cell's value may itself be too low."}, "doubt": "In r²SCAN a larger supercell with four k-points makes the relaxation energy 30% lower. If the defect's level is nearly degenerate, those four can hide a real Jahn–Teller distortion, and that cell's value may itself be too low. Neither cell's value is known to be right. This capture's own is the first cell's, so it and the distance, Huang–Rhys factor, barrier and emission that go with it can't be trusted. The zero-phonon line doesn't depend on it.", "charge_before": 0, "captures": "hole", "zero_phonon_line_eV": 0.5, "relaxation_energy_eV": 0.2, "mean_phonon_energy_meV": 29, "huang_rhys_factor": null, "classical_barrier_to_nonradiative_capture_eV": null, "emission_peak_if_radiative_eV": null, "emission_width_at_300_K_eV": null}}, "bader_charges": {"method": "Bader's partition of r²SCAN's density in our DFT code, on VASP's structures and spins, in units of e. They are usually much smaller than formal charges.", "doubt": "For this defect, or for many in silicon, our DFT code warned of the partition, or left some electrons in basins without a nucleus. So all these charges may be far off.", "by_the_cell's_charge": {"+1": {"guest": -1.35, "atom_that_it_replaces": 0.05, "nearest_neighbours": [{"element": "Si", "count": 4, "mean_charge": 0.51, "in_the_perfect_crystal": 0.17}]}, "0": {"guest": -1.38, "atom_that_it_replaces": 0.05, "nearest_neighbours": [{"element": "Si", "count": 4, "mean_charge": 0.53, "in_the_perfect_crystal": 0.17}]}, "−1": {"guest": -1.42, "atom_that_it_replaces": 0.05, "nearest_neighbours": [{"element": "Si", "count": 4, "mean_charge": 0.56, "in_the_perfect_crystal": 0.17}]}}}, "second_code": {"method": "Our DFT code repeated the stable states in r²SCAN as single points on VASP's structures and spins, with its own PAW files and its own energies of the elements. It then searched each for a lower electronic state, with the spin free and the atoms held. The structures, the band edges, any change in a larger supercell and any hydrogen-like estimate are taken from the first calculation, so those aren't checked.", "levels_above_valence_band": {"(+1/0)": {"VASP_eV": 0.51, "dft_eV": 0.51, "difference_as_percent_of_the_gap": 0.2}, "(0/−1)": {"VASP_eV": 0.78, "dft_eV": 0.78, "difference_as_percent_of_the_gap": 0.0}}, "formation_energy_from_the_elements_in_mid_gap": {"VASP_eV": 0.44, "dft_eV": 0.41, "difference_as_percent": -6.3}, "search_by_charge": {"+1": "It found no state more than 0.05 eV lower.", "0": "It found no state more than 0.05 eV lower.", "−1": "It found no state more than 0.05 eV lower."}}, "g0w0": {"method": "Our DFT code ran G₀W₀ from r²SCAN, without spin–orbit coupling, on the host's own cell, with a k-mesh of 4×4×3, and on the defect's closed shells, with the supercell's 48 sites and one k-point. A closed shell's quasiparticle gives the level with the atoms held, and our own code corrects that for the cell's size, taking its charge as a point. VASP's energy of the relaxation that follows is added where an electron leaves, and subtracted where one arrives. A level that takes several electrons at once is the mean of its steps. These levels weren't converged in the cell's size or checked against measurements, and a d or f level can depend strongly on the functional from which G₀W₀ starts.", "host's_gap_eV": 1.05, "levels": {"(+1/0)": {"r²SCAN's_level_as_percent_of_HSE06's_gap": 55, "G₀W₀'s_level_above_its_valence_band_eV": 0.51, "as_percent_of_its_gap": 49, "steps": [{"from_charge": 1, "to_charge": 0, "G₀W₀'s_level_with_the_atoms_held_eV": 0.68, "r²SCAN's_relaxation_energy_eV": 0.19, "change_in_a_larger_supercell_eV": 0.03}]}, "(0/−1)": {"r²SCAN's_level_as_percent_of_HSE06's_gap": 84, "G₀W₀'s_level_above_its_valence_band_eV": 0.81, "as_percent_of_its_gap": 78, "steps": [{"from_charge": -1, "to_charge": 0, "G₀W₀'s_level_with_the_atoms_held_eV": 0.58, "r²SCAN's_relaxation_energy_eV": 0.2, "change_in_a_larger_supercell_eV": 0.04}]}}}}, "HSE06": {"method": {"name": "HSE06 supercell at one k-point, with the atoms relaxed from where r²SCAN left them after a search in PBEsol, and corrected for its size, with r²SCAN's changes of energy in a larger supercell of 96 atoms at four k-points", "program": "Our DFT code, after the semilocal runs in VASP 6.6.1, with our own scripts for the search, the relaxations and the size correction", "known_error": "As it's run here, against 33 measured levels of 4d and 5d metals on a site (21 in Si or Ge), this method was 0.12 eV off on average, or 10% of the gap (32% at worst), and mostly too high, where guessing mid-gap is 26% off. Any that it didn't find in the gap (6) count as at its edge. That passed our mark. For impurities of all sorts it missed our pass mark in Ge, since it lacked over a fifth of the levels and it often mistook the change from one guest to another: 30 levels were 24% of the gap off on average, and mostly too high. The tests of the method as it's run here weren't blind: the calculation, and our rules for which values count, were refined after results on those cases had been seen, though nothing was fitted to them."}, "values": {"host_band_gap_eV": 0.91, "stable_charges": [1, 0, -1], "transition_levels": [{"charges": "+1/0", "above_valence_band_eV": 0.43, "below_conduction_band_eV": 0.48}, {"charges": "0/-1", "above_valence_band_eV": 0.67, "below_conduction_band_eV": 0.25}], "capture_of_a_carrier": {"check_of_the_relaxation_energy": {"method": "r²SCAN in VASP, on its own structures, corrected for each cell's size", "in_the_first_supercell_at_one_k_point_eV": 0.19, "in_96_atoms_with_four_k_points_eV": 0.13, "note": "If the defect's level is nearly degenerate, those four can hide a real Jahn–Teller distortion, and that cell's value may itself be too low."}, "doubt": "In r²SCAN a larger supercell with four k-points makes the relaxation energy 32% lower. If the defect's level is nearly degenerate, those four can hide a real Jahn–Teller distortion, and that cell's value may itself be too low. Neither cell's value is known to be right. This capture's own is the first cell's, so it and the distance, Huang–Rhys factor, barrier and emission that go with it can't be trusted. The zero-phonon line doesn't depend on it.", "charge_before": 1, "captures": "electron", "zero_phonon_line_eV": 0.48, "relaxation_energy_eV": 0.21, "mean_phonon_energy_meV": 27, "huang_rhys_factor": null, "classical_barrier_to_nonradiative_capture_eV": null, "emission_peak_if_radiative_eV": null, "emission_width_at_300_K_eV": null}}}, "DD-RSH-CAM": {"method": {"name": "DD-RSH-CAM supercell at one k-point, with the atoms relaxed from where r²SCAN left them after a search in PBEsol, and corrected for its size, with r²SCAN's changes of energy in a larger supercell of 96 atoms at four k-points", "program": "Our DFT code, after the semilocal runs in VASP 6.6.1, with our own scripts for the search, the relaxations and the size correction", "known_error": "As it's run here, against 31 measured levels of 4d and 5d metals on a site (21 in Si or Ge), this method was 0.17 eV off on average, or 13% of the gap (32% at worst), and mostly too high, where guessing mid-gap is 25% off. Any that it didn't find in the gap (6) count as at its edge. That passed our mark. It gave no value for 2 more. For impurities of all sorts it missed our pass mark in Ge, since it lacked over a fifth of the levels and it often mistook the change from one guest to another: 30 levels were 23% of the gap off on average, and mostly too high. The tests of the method as it's run here weren't blind: the calculation, and our rules for which values count, were refined after results on those cases had been seen, though nothing was fitted to them."}, "values": {"host_band_gap_eV": 0.86, "stable_charges": [1, 0, -1], "transition_levels": [{"charges": "+1/0", "above_valence_band_eV": 0.43, "below_conduction_band_eV": 0.43}, {"charges": "0/-1", "above_valence_band_eV": 0.64, "below_conduction_band_eV": 0.22}], "capture_of_a_carrier": {"check_of_the_relaxation_energy": {"method": "r²SCAN in VASP, on its own structures, corrected for each cell's size", "in_the_first_supercell_at_one_k_point_eV": 0.2, "in_96_atoms_with_four_k_points_eV": 0.14, "note": "If the defect's level is nearly degenerate, those four can hide a real Jahn–Teller distortion, and that cell's value may itself be too low."}, "doubt": "In r²SCAN a larger supercell with four k-points makes the relaxation energy 30% lower. If the defect's level is nearly degenerate, those four can hide a real Jahn–Teller distortion, and that cell's value may itself be too low. Neither cell's value is known to be right. This capture's own is the first cell's, so it and the distance, Huang–Rhys factor, barrier and emission that go with it can't be trusted. The zero-phonon line doesn't depend on it.", "charge_before": 0, "captures": "hole", "zero_phonon_line_eV": 0.43, "relaxation_energy_eV": 0.24, "mean_phonon_energy_meV": 29, "huang_rhys_factor": null, "classical_barrier_to_nonradiative_capture_eV": null, "emission_peak_if_radiative_eV": null, "emission_width_at_300_K_eV": null}}}}, "formation_energy_from_the_elements_in_mid_gap": {"about": "The guest comes from its element at 0 K, and any atom that it replaces returns to its own, so no compound limits their chemical potentials. The Fermi level is in the middle of HSE06's gap, and each method has its own lowest charge there. The elements have r²SCAN's structures and magnetic orders in each method, but for weak moments and moves worth under 0.05 eV, and any change that r²SCAN found in a larger supercell is added in each. Unless it's noted otherwise, the r²SCAN and rev-vdW-DF2 values are VASP's, shifted by our DFT code's difference from it on single points in r²SCAN. The HSE06 value comes from the same code and supercells as its levels, with no dispersion forces. The rev-vdW-DF2 value comes from single points in VASP on r²SCAN's structures and spins, at each charge within 0.5 eV of the lowest in r²SCAN. HSE06's and rev-vdW-DF2's formation energies haven't been checked against measurements. The charge in mid-gap is +1 in r²SCAN, 0 in HSE06, +1 in rev-vdW-DF2. HSE06's value rests on elemental Rh, and a hybrid is poorly suited to a metal with partly filled d bands.", "r²SCAN": {"program": "VASP, shifted towards our DFT code", "charge": 1, "energy_eV": 0.41}, "HSE06": {"program": "our DFT code", "charge": 0, "energy_eV": 0.38, "by_charge_with_fermi_level_at_valence_band_top_eV": {"+1": -0.05, "0": 0.38, "−1": 1.05}}, "rev-vdW-DF2": {"program": "VASP, shifted towards our DFT code", "charge": 1, "energy_eV": 0.42}, "agreement": {"on_the_sign": "they agree", "spread_eV": 0.04, "spread_as_percent_of_the_mean_size": 10}}, "explaining_quantities": {"about": "These are for the first supercell, and the charges that came out stable, except those whose energy is only an estimate. Each functional relaxes from the last one's structure, and stops once it's predicted to gain under 8 meV more (16 in r²SCAN, after its first step), so distances may be a few hundredths of an Å off its own minimum, or still the last one's. One k-point can split bonds that should be equal, by as much as 6% for a soft centre in a narrow gap, and so a splitting of that size doesn't show a real distortion. A guest's move off its site may be false too. Orbitals are Kohn–Sham ones at the supercell's one k-point, which misses the band edges, and count from that functional's own valence-band top with no correction for the cell's charge, so they aren't transition levels. The nearest atoms needn't all be bonded.", "host_band_edges_on_r²SCAN's_structure_with_the_mean_potentials_aligned": {"r²SCAN": {"valence_band_top_eV": 0.0, "conduction_band_bottom_eV": 0.57}, "HSE06": {"valence_band_top_eV": -0.23, "conduction_band_bottom_eV": 0.69}}, "host_static_permittivity_in_r²SCAN_principal_values": [12.4, 12.4, 12.4], "r²SCAN": {"moments_and_shares": "within VASP's atomic spheres", "nearest_atoms_of_the_replaced_atom_Å": {"Si": [2.36, 2.36, 2.36, 2.36]}, "by_charge": {"+1": {"nearest_atoms_Å": {"Si": [2.31, 2.32, 2.34, 2.34]}, "guest_off_its_site_Å": 0.08, "largest_move_of_a_host_atom_Å": 0.1, "the_cell's_moment_μB": 0, "highest_filled_orbital": {"eV": -0.5, "percent_on_the_guest": 8}, "lowest_empty_orbital": {"percent_on_the_guest": 40}}, "0": {"nearest_atoms_Å": {"Si": [2.31, 2.31, 2.31, 2.32]}, "guest_off_its_site_Å": 0.1, "largest_move_of_a_host_atom_Å": 0.1, "the_cell's_moment_μB": 1, "moment_on_the_guest_μB": 0.21, "highest_filled_orbital": {"eV": 0.17, "percent_on_the_guest": 37}, "lowest_empty_orbital": {"eV": 0.61, "percent_on_the_guest": 40}}, "-1": {"nearest_atoms_Å": {"Si": [2.28, 2.29, 2.29, 2.29]}, "guest_off_its_site_Å": 0.27, "largest_move_of_a_host_atom_Å": 0.23, "the_cell's_moment_μB": 0, "highest_filled_orbital": {"eV": 0.2, "percent_on_the_guest": 34}, "lowest_empty_orbital": {"eV": 1.08, "percent_on_the_guest": 33}}}}, "HSE06": {"moments_and_shares": "Hirshfeld's and Voronoi's, in our DFT code", "nearest_atoms_of_the_replaced_atom_Å": {"Si": [2.36, 2.36, 2.36, 2.36]}, "by_charge": {"+1": {"no_atom_moved_in_this_functional": true, "nearest_atoms_Å": {"Si": [2.31, 2.32, 2.34, 2.34]}, "guest_off_its_site_Å": 0.08, "largest_move_of_a_host_atom_Å": 0.1, "the_cell's_moment_μB": 0, "highest_filled_orbital": {"eV": -0.53, "percent_on_the_guest": 4}, "lowest_empty_orbital": {"eV": 0.92, "percent_on_the_guest": 23}}, "0": {"no_atom_moved_in_this_functional": true, "nearest_atoms_Å": {"Si": [2.31, 2.31, 2.31, 2.32]}, "guest_off_its_site_Å": 0.1, "largest_move_of_a_host_atom_Å": 0.1, "the_cell's_moment_μB": 1, "moment_on_the_guest_μB": 0.26, "highest_filled_orbital": {"eV": 0.15, "percent_on_the_guest": 20}, "lowest_empty_orbital": {"eV": 0.97, "percent_on_the_guest": 22}}, "-1": {"nearest_atoms_Å": {"Si": [2.28, 2.28, 2.29, 2.29]}, "guest_off_its_site_Å": 0.3, "largest_move_of_a_host_atom_Å": 0.26, "the_cell's_moment_μB": 0, "highest_filled_orbital": {"eV": 0.09, "percent_on_the_guest": 16}, "lowest_empty_orbital": {"eV": 1.46, "percent_on_the_guest": 17}}}}, "DD-RSH-CAM": {"moments_and_shares": "Hirshfeld's and Voronoi's, in our DFT code", "nearest_atoms_of_the_replaced_atom_Å": {"Si": [2.36, 2.36, 2.36, 2.36]}, "by_charge": {"+1": {"nearest_atoms_Å": {"Si": [2.3, 2.3, 2.32, 2.33]}, "guest_off_its_site_Å": 0.08, "largest_move_of_a_host_atom_Å": 0.12, "the_cell's_moment_μB": 0, "highest_filled_orbital": {"eV": -0.52, "percent_on_the_guest": 4}, "lowest_empty_orbital": {"eV": 0.91, "percent_on_the_guest": 21}}, "0": {"nearest_atoms_Å": {"Si": [2.29, 2.3, 2.3, 2.3]}, "guest_off_its_site_Å": 0.11, "largest_move_of_a_host_atom_Å": 0.13, "the_cell's_moment_μB": 1, "moment_on_the_guest_μB": 0.26, "highest_filled_orbital": {"eV": 0.11, "percent_on_the_guest": 18}, "lowest_empty_orbital": {"eV": 0.91, "percent_on_the_guest": 20}}, "-1": {"nearest_atoms_Å": {"Si": [2.27, 2.27, 2.28, 2.28]}, "guest_off_its_site_Å": 0.29, "largest_move_of_a_host_atom_Å": 0.26, "the_cell's_moment_μB": 0, "highest_filled_orbital": {"eV": 0.07, "percent_on_the_guest": 14}, "lowest_empty_orbital": {"eV": 1.43, "percent_on_the_guest": 14}}}}}, "structure": {"host": {"relaxed_in": "r²SCAN", "relaxed_by": "our DFT code", "cell": {"a": 3.886, "c": 5.493}, "sites": [["Ge", "1a", 0, 0, 0], ["Si", "1c", 0.5, 0.5, 0.5], ["Si", "2g", 0, 0.5, 0.2549]], "starting_structure": "an ordered model of a disordered alloy, made by putting other elements into a structure from the Materials Project or the Crystallography Open Database and relaxing it with the learned potential PET-OMat"}, "defect_in_r²SCAN": {"supercell_vectors_Å": [[-3.886, -7.771, -5.493], [3.886, -7.771, 5.493], [-7.771, 3.886, 5.493]], "the_16_nearest_atoms_from_the_guest_by_charge_Å": {"+1": [["Si", -1.87, 0.0, -1.36], ["Si", 1.86, 0.0, -1.39], ["Si", -0.02, 1.97, 1.25], ["Si", -0.02, -1.98, 1.25], ["Ge", 1.93, 1.92, 2.64], ["Ge", 1.93, -1.95, 2.65], ["Ge", -1.96, 1.93, 2.67], ["Ge", -1.96, -1.94, 2.66], ["Si", 3.85, -0.01, -0.06], ["Si", -3.87, 0.0, -0.06], ["Si", 0.0, 3.9, -0.11], ["Si", -0.01, -3.91, -0.12], ["Ge", 1.91, -1.95, -2.82], ["Ge", 1.91, 1.95, -2.82], ["Ge", -1.92, 1.95, -2.82], ["Ge", -1.93, -1.95, -2.82]], "0": [["Si", -2.0, 0.0, -1.16], ["Si", -0.02, 1.86, 1.37], ["Si", 2.0, 0.0, -1.17], ["Si", 0.0, -1.87, 1.37], ["Ge", 1.93, -1.93, -2.62], ["Ge", 1.94, 1.93, -2.62], ["Ge", -1.95, -1.94, -2.63], ["Ge", -1.95, 1.94, -2.63], ["Si", -0.02, 3.87, 0.08], ["Si", 0.01, -3.87, 0.06], ["Ge", 1.92, 1.92, 2.8], ["Ge", 1.92, -1.94, 2.81], ["Ge", -1.93, -1.93, 2.81], ["Ge", -1.94, 1.93, 2.82], ["Si", 3.96, -0.01, 0.11], ["Si", -3.96, 0.0, 0.11]], "-1": [["Si", 2.1, 0.0, -0.91], ["Si", -0.01, 1.76, 1.46], ["Si", -2.09, 0.0, -0.93], ["Si", 0.01, -1.77, 1.46], ["Ge", 1.96, -1.9, -2.4], ["Ge", 1.97, 1.91, -2.41], ["Ge", -1.97, -1.91, -2.44], ["Ge", -1.97, 1.92, -2.44], ["Si", -0.04, 3.84, 0.25], ["Si", 0.03, -3.84, 0.24], ["Ge", 1.91, 1.92, 2.94], ["Ge", -1.9, -1.92, 2.95], ["Ge", -1.9, 1.92, 2.95], ["Ge", 1.91, -1.93, 2.95], ["Si", -4.04, 0.0, 0.28], ["Si", 4.07, -0.01, 0.28]]}}}, "notes": {"on all the methods": ["Charges from +1 to −3 were calculated, in a supercell of 48 atoms whose images lie 10.3 Å apart. There, at one mean-value k-point, away from Γ, VASP relaxed 49 defect structures with PBEsol, and then, with r²SCAN, the best at each charge that the defect held. A relaxation stops, often at its first step in the second functional, once it is predicted to gain under 4 meV more in the first or 8 meV in the second (16 after its first step), and that gain is counted. One that runs out of steps may have up to 50 meV left. The size correction (after Kumagai and Oba) uses a static permittivity of 12.4. Of the structures in PBEsol, 12 began from random distortions on the reported site, at charges of +1, 0 and −1. Where PBEsol left other forms near the best there, the lowest few were relaxed in r²SCAN too. That stage found no clearly lower state that is counted. Each of two sites of Si had its own search through the charges. The numbers here are for the site Si1, on which the defect costs least in r²SCAN, to within 0.05 eV, at a charge of 0.", "The levels on the other site are only for information, and are from r²SCAN's energies in the first supercell, counted from HSE06's valence-band top. On Si2 it costs 0.16 eV more in mid-gap, and has (+1/0) at 0.55 eV; (0/−1) at 0.87 eV.", "Only the nearest neighbours are listed, so longer bonds may be left out.", "An element's sites are numbered in the order in which the structure lists them.", "Every value leaves out spin–orbit coupling, which in r²SCAN narrows the host's gap by 0.04 eV (7%).", "The host was relaxed with its symmetry kept. On a coarser k-mesh that both codes took, VASP's gap with the supercell's PAW files differs from our DFT code's in HSE06 by +0.010 eV (+1.1%), and in DD-RSH-CAM by +0.031 eV (+3.5%).", "DD-RSH-CAM's share of exact exchange comes from the electronic permittivity in r²SCAN, and wasn't made self-consistent. Fitted to the screening in the random-phase approximation on r²SCAN's bands, its inverse range is 1.23 Å⁻¹.", "The search can still miss a lower structure. In 91 settled defects of a random sample, twelve further random starting structures at each charge that they held lowered the least energy at some Fermi level by over 0.1 eV in 11, in r²SCAN's first supercell. The median of those falls was 0.4 eV (17% of the gap), and the largest 1.9 eV. Counting unstable charges too, 27 of 424 states fell by over 0.1 eV. This record's values include no such further random structures.", "To scale any error here, 0.1 eV is 11% of this crystal's gap in HSE06. The tests and other runs of ours that the methods' notes cite mostly used earlier builds of the programs."], "on r²SCAN": ["Aligned by the mean electrostatic potential, HSE06's valence-band top lies 0.23 eV below r²SCAN's, and its conduction-band bottom 0.12 eV above r²SCAN's, whose gap is 0.57 eV with the supercell's settings. Unless it is said below, a deep level stays put while those edges move, so its depth changes by that edge's shift.", "With r²SCAN, VASP also relaxed the states that are stable or nearly so in a larger supercell, of 96 atoms whose images lie 13.5 Å apart, and corrected them likewise. That changed their energies by +0.19 eV at +1, +0.22 eV at 0 and +0.25 eV at −1. In that cell they and the perfect crystal were last relaxed with four k-points in place of one, which by itself changed their energies by up to 0.16 eV. The results include those changes, while the structures and the relaxation that follows a capture are the first cell's. Any other charge takes the change of the nearest one that was repeated. Counting from the valence-band top, the first cell alone gave (+1/0) at 0.48 eV; (0/−1) at 0.74 eV. A still larger cell might move the formation energy by up to as much again, either way.", "At a charge of −1, it has 4 Si at 2.29 Å, where Si had 4 Si at 2.36 Å, and lies 0.3 Å off the site. At a charge of 0, with one unpaired electron and 39% of the atoms' spin on one Rh, it has 4 Si at 2.31 Å, where Si had 4 Si at 2.36 Å. At a charge of +1, it has 4 Si at 2.31 to 2.34 Å, where Si had 4 Si at 2.36 Å.", "These energies put the crystal 8 meV per atom above its competing phases of other formulas, which is within the functional's error, so it is taken as level with them, which narrows the chemical potentials' range or fixes them.", "At a charge of 0 the defect can capture a hole from the valence-band top, which frees 0.50 eV. The atoms then move, by 2.7 amu^½ Å in mass-weighted distance, and give 0.20 eV to phonons. By the forces that set off that motion, the phonons' mean energy is 29 meV. Any error in HSE06's gap passes into these energies. This isn't the light of a transition within Rh's own d or f shells, which wasn't calculated. In our tests of an earlier version of this method in GaN, emission peaks were 0.15 to 0.9 eV too low, or 4 to 26% of its gap. In r²SCAN a larger supercell with four k-points makes the relaxation energy 30% lower. If the defect's level is nearly degenerate, those four can hide a real Jahn–Teller distortion, and that cell's value may itself be too low. Neither cell's value is known to be right. This capture's own is the first cell's, so it and the distance, Huang–Rhys factor, barrier and emission that go with it can't be trusted. The zero-phonon line doesn't depend on it.", "Where Rh has a partly filled d or f shell, its levels are less sure, since r²SCAN misplaces such a shell.", "With the Fermi level at the valence-band top, the formation energy is 6.42 eV at a charge of −3. By these runs that charge is never stable, and in a larger cell the defect may not keep it.", "The chemical potentials rest on energies at 0 K in r²SCAN, by our DFT code, of the elements, the host and any competing phases, each relaxed within its symmetry and searched for lower magnetic states in small cells. Those phases were picked from lists of known and predicted crystals by earlier calculations and learned potentials' estimates, so one may have been missed. Unmeasured cells that seem to be only the host with a little of the guest weren't counted."], "on HSE06": ["Our DFT code then relaxed the perfect cell and six of the defect's structures in HSE06, on the same lattice. The perfect cell's atoms hardly moved. The valence-band top and the gap of 0.91 eV are HSE06's by our DFT code for the crystal's own cell, whose atoms were relaxed likewise, but on a k-mesh and with its symmetry kept. That narrowed the gap by 0.01 eV.", "At each structure's end our DFT code searched for a lower electronic state, with the net spin free. The atoms were held in that search, so it can miss a state that is lower only once they have moved. For the states that count it found none more than 0.03 eV lower.", "With r²SCAN, VASP also relaxed the states that are stable or nearly so in a larger supercell, of 96 atoms whose images lie 13.5 Å apart, and corrected them likewise. That changed their energies by +0.19 eV at +1, +0.22 eV at 0 and +0.25 eV at −1. In that cell they and the perfect crystal were last relaxed with four k-points in place of one, which by itself changed their energies by up to 0.16 eV. HSE06 wasn't run in that cell, and its energies at those charges are given the same changes. Any other charge takes the change of the nearest one that was repeated.", "As the Fermi level rises through the gap, the defect's charge goes from +1 to 0, then −1. (+1/0) lies 0.43 eV above the valence-band top and 0.48 eV below the conduction-band bottom. (0/−1) lies 0.67 eV above the valence-band top and 0.25 eV below the conduction-band bottom.", "Counting from the valence-band top, the study from r²SCAN's energies, in HSE06's gap of 0.92 eV on r²SCAN's structure, has (+1/0) at 0.50 eV; (0/−1) at 0.78 eV.", "At a charge of −1, it has 4 Si at 2.29 Å, where Si had 4 Si at 2.36 Å, and lies 0.3 Å off the site. At a charge of 0, with one unpaired electron and 51% of the atoms' spin on one Rh and two Si, it has 4 Si at 2.31 Å, where Si had 4 Si at 2.36 Å. At a charge of +1, it has 4 Si at 2.31 to 2.34 Å, where Si had 4 Si at 2.36 Å.", "The defect's own relaxation in HSE06 gained 0.00 eV at +1, 0.00 eV at 0, 0.01 eV at −1, 0.01 eV at −2 and 0.01 eV at −3.", "At a charge of +1 the defect can capture an electron from the conduction-band bottom, which frees 0.48 eV. The atoms then move, by 2.7 amu^½ Å in mass-weighted distance, and give 0.21 eV to phonons. By the forces that set off that motion, the phonons' mean energy is 27 meV. Any error in HSE06's gap passes into these energies. This isn't the light of a transition within Rh's own d or f shells, which wasn't calculated. This hybrid's light, as it's calculated here, wasn't checked against measurement. In r²SCAN a larger supercell with four k-points makes the relaxation energy 32% lower. If the defect's level is nearly degenerate, those four can hide a real Jahn–Teller distortion, and that cell's value may itself be too low. Neither cell's value is known to be right. This capture's own is the first cell's, so it and the distance, Huang–Rhys factor, barrier and emission that go with it can't be trusted. The zero-phonon line doesn't depend on it.", "Where Rh has a partly filled d or f shell, its levels are less sure, since its starting structures and spins come from semilocal functionals, and a hybrid too can misplace such a shell."], "on DD-RSH-CAM": ["Our DFT code then relaxed the perfect cell and six of the defect's structures in DD-RSH-CAM, on the same lattice. The perfect cell's atoms hardly moved. The valence-band top and the gap of 0.86 eV are DD-RSH-CAM's by our DFT code for the crystal's own cell, whose atoms were relaxed likewise, but on a k-mesh and with its symmetry kept. That narrowed the gap by 0.03 eV. DD-RSH-CAM's share of exact exchange falls from 100% at short range to 8% at long range, which is the inverse of the crystal's electronic permittivity, and is half way between at 0.4 Å.", "At each structure's end our DFT code searched for a lower electronic state, with the net spin free. The atoms were held in that search, so it can miss a state that is lower only once they have moved. For the states that count it found none more than 0.03 eV lower.", "With r²SCAN, VASP also relaxed the states that are stable or nearly so in a larger supercell, of 96 atoms whose images lie 13.5 Å apart, and corrected them likewise. That changed their energies by +0.19 eV at +1, +0.22 eV at 0 and +0.25 eV at −1. In that cell they and the perfect crystal were last relaxed with four k-points in place of one, which by itself changed their energies by up to 0.16 eV. DD-RSH-CAM wasn't run in that cell, and its energies at those charges are given the same changes. Any other charge takes the change of the nearest one that was repeated.", "As the Fermi level rises through the gap, the defect's charge goes from +1 to 0, then −1. (+1/0) lies 0.43 eV above the valence-band top and 0.43 eV below the conduction-band bottom. (0/−1) lies 0.64 eV above the valence-band top and 0.22 eV below the conduction-band bottom.", "Counting from the valence-band top, the study from r²SCAN's energies, in HSE06's gap of 0.9 eV, has (+1/0) at 0.50 eV; (0/−1) at 0.78 eV. That puts (+1/0) 0.42 eV and (0/−1) 0.15 eV below HSE06's conduction-band bottom.", "At a charge of −1, it has 4 Si at 2.28 Å, where Si had 4 Si at 2.36 Å, and lies 0.3 Å off the site. At a charge of 0, with one unpaired electron and 50% of the atoms' spin on one Rh and two Si, it has 4 Si at 2.30 Å, where Si had 4 Si at 2.36 Å. At a charge of +1, it has 4 Si at 2.30 to 2.33 Å, where Si had 4 Si at 2.36 Å.", "The defect's own relaxation in DD-RSH-CAM gained 0.01 eV at +1, 0.01 eV at 0, 0.02 eV at −1, 0.02 eV at −2 and 0.02 eV at −3.", "At a charge of 0 the defect can capture a hole from the valence-band top, which frees 0.43 eV. The atoms then move, by 2.9 amu^½ Å in mass-weighted distance, and give 0.24 eV to phonons. By the forces that set off that motion, the phonons' mean energy is 29 meV. Any error in DD-RSH-CAM's gap passes into these energies. This isn't the light of a transition within Rh's own d or f shells, which wasn't calculated. This hybrid's light, as it's calculated here, wasn't checked against measurement. In r²SCAN a larger supercell with four k-points makes the relaxation energy 30% lower. If the defect's level is nearly degenerate, those four can hide a real Jahn–Teller distortion, and that cell's value may itself be too low. Neither cell's value is known to be right. This capture's own is the first cell's, so it and the distance, Huang–Rhys factor, barrier and emission that go with it can't be trusted. The zero-phonon line doesn't depend on it.", "Where Rh has a partly filled d or f shell, its levels are less sure, since its starting structures and spins come from semilocal functionals, and a hybrid too can misplace such a shell.", "The charge 0 is stable by only 0.11 eV, which is within this method's error, so it may not be stable at all."]}, "run_times": ["HSE06 single point, with a search for lower states, in our DFT code, 2 runs (48 atoms): 95 to 207 s each on 8 vCPUs (AMD EPYC, Intel Xeon).", "HSE06 relaxation, with a search for lower states, in our DFT code, 8 runs (48 atoms): 81 to 620 s each on 8 vCPUs (AMD EPYC, Intel Xeon).", "HSE06 band edges of the host in our DFT code, 2 runs (4 atoms): 7 to 11 s each on 16 vCPUs (AMD EPYC, Intel Xeon).", "HSE06 relaxation of the host's own cell in our DFT code (4 atoms): 11 s on 8 vCPUs (Intel Xeon).", "DD-RSH-CAM single point, with a search for lower states, in our DFT code, 2 runs (48 atoms): 112 to 224 s each on 8 vCPUs (Intel Xeon).", "DD-RSH-CAM relaxation, with a search for lower states, in our DFT code, 8 runs (48 atoms): 62 to 955 s each on 8 vCPUs (AMD EPYC, Intel Xeon).", "DD-RSH-CAM band edges of the host in our DFT code, 2 runs (4 atoms): 9 to 14 s each on 16 vCPUs (AMD EPYC, Intel Xeon).", "DD-RSH-CAM relaxation of the host's own cell in our DFT code (4 atoms): 11 s on 8 vCPUs (AMD EPYC).", "HSE06 single point of a reference in our DFT code, 2 runs (1 to 2 atoms): 9 to 16 s each on 8 vCPUs (AMD EPYC).", "r²SCAN single point, with a search for lower states, in our DFT code, 4 runs (48 atoms): 40 to 159 s each on 8 vCPUs (AMD EPYC, Intel Xeon).", "r²SCAN single point of a reference in our DFT code, 2 runs (1 to 2 atoms): 3 to 5 s each on 8 vCPUs (AMD EPYC).", "G₀W₀ of the host in our DFT code (4 atoms): 11 s on 16 vCPUs (Intel Xeon).", "G₀W₀ of a doped supercell in our DFT code, 2 runs (48 atoms): 39 to 43 s each on 16 vCPUs (AMD EPYC, Intel Xeon)."]}